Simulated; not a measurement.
{"formula": "AgNi(SO4)2", "space_group": "C2/m", "property": "Bader charges", "method": {"name": "r²SCAN+U (U = 2.4 eV on Ni), with Bader's analysis of the density", "program": "our DFT code", "known_error": "In our tests on over 100 crystals, our DFT code's and VASP's mean charges of an element differed by 0.01 e in the median, and by about 0.3 e at most, in perchlorates, where our DFT code's match a calculation with all the electrons."}, "notes": ["Sites are numbered by element in the order of the structure's list, and are given only where an element's atoms differ by 0.05 e or more.", "A Bader charge is not an oxidation state: in a salt it's usually smaller, and in an alloy it also counts how the atoms share the space.", "Our own script averages the atoms' charges, and gives any maximum of the density on a bond between two like atoms of a non-metal or metalloid to those atoms.", "The remaining notes are on the crystal's structure and ground state.", "r²SCAN+U can choose the wrong magnetic order, or give one to a crystal that really has none."], "caution": "The crystal's structure or ground state is in some doubt; see the notes after the results.", "values": {"mean_charges_e": {"Ag": 1.17, "Ni": 1.49, "S": 4.09, "O": -1.35}, "charges_of_unlike_sites_e": {"O1": -1.39, "O2": -1.31, "O3": -1.36}, "mean_basin_volumes_Å3": {"Ag": 15.7, "Ni": 8.7, "S": 3.5, "O": 14.0}}, "structure": {"cell": {"a": 8.042, "b": 5.249, "c": 6.852, "beta": 93.12}, "sites": [["Ag", "2a", 0, 0, 0], ["Ni", "2c", 0, 0, 0.5], ["S", "4i", 0.3484, 0, 0.272], ["O", "4i", 0.2405, 0, 0.4352], ["O", "4i", 0.2583, 0, 0.0776], ["O", "8j", 0.0428, 0.2691, 0.7188]], "relaxed_in": "r²SCAN+U (U = 2.4 eV on Ni)", "starting_structure": "a calculated one, made by putting other elements into a structure from the Materials Project or the Crystallography Open Database and relaxing it with the learned potential PET-OMat"}, "ground_state": {"method": "r²SCAN+U", "program": "our DFT code", "energy_above_hull_meV_per_atom": 7, "magnetic_order": "antiferromagnetic"}, "notes_on_the_results": {"notes": ["The remaining notes are on the crystal's structure and ground state.", "The crystal lies 7 meV per atom above another structure of this formula, one from our own calculations in space group P-1.", "The crystal has moments on Ag, which has no U, and in our tests on such compounds so narrow a gap in r²SCAN+U was typically a seventh of HSE06's."]}, "run_times": {"this_property": ["Our DFT code, r²SCAN+U single point with Bader charges (24 atoms, 300 k-points, spin-polarised): 49 s on 16 vCPUs (AMD EPYC)."]}}